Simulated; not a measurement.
{"formula": "SmTe", "space_group": "Fm-3m", "property": "relaxed structure and ground state", "method": {"name": "PBE", "program": "dft", "in_general": "The crystal is relaxed with density functional theory in a plane-wave PAW code, using PBE, a GGA functional, with spin. DFT starts from a learned potential's guess (PET-MAD or PET-OMat) where that lies near the starting structure, and from the starting structure too where the guess goes far. A few collinear magnetic orders are tried wherever a moment survives, and the relaxation keeps the starting symmetry unless such an order lowers it. All this is at 0 K, for perfectly ordered crystals, without zero-point energy, spin–orbit coupling, a Hubbard U or long-range dispersion forces.", "caveats": ["The formation energy may be measured from another state of elemental Sm than the real one, which is trivalent (Temmerman et al., arXiv:cond-mat/0610263). With 4f in the valence, our tests mostly made that metal partly or wholly divalent.", "Sm's 4f electrons are in the valence, without spin–orbit coupling or multiplets, so its moment is a spin moment alone. The real Sm²⁺ ion has no moment in its ground state, since its orbital moment cancels its spin. So the magnetic order here isn't real, though in our tests with r²SCAN+U it moved the gap by 0.5 eV.", "The ground state's runs didn't search the filling of the open d or f shell, so a state of lower energy, perhaps with a gap, may have been missed.", "Its ground states have the 4f electrons of Sm in the valence, without multiplets, so a moment is a spin moment alone. The real Sm²⁺ ion has no moment in its ground state, since its orbital moment cancels its spin. So the magnetic order here isn't real, though in our tests with r²SCAN+U it moved the gap by 0.5 eV."]}, "notes": ["Sm's 4f electrons are in the valence, without spin–orbit coupling or multiplets, so its moment is a spin moment alone. The real Sm²⁺ ion has no moment in its ground state, since its orbital moment cancels its spin. So the magnetic order here isn't real, though in our tests with r²SCAN+U it moved the gap by 0.5 eV.", "The formation energy may be measured from another state of elemental Sm than the real one, which is trivalent (Temmerman et al., arXiv:cond-mat/0610263). With 4f in the valence, our tests mostly made that metal partly or wholly divalent."], "values": {"volume_Å3_per_atom": 34.3, "density_g_per_cm3": 6.73, "formation_energy_eV_per_atom": -1.665, "band_gap_eV": 0.0, "magnetic_order": "ferromagnetic", "net_spin_moment_μB_per_formula_unit": 5.96, "largest_atomic_spin_moment_μB": 5.77}, "structure": {"cell": {"a": 6.498}, "sites": [["Sm", "4a", 0, 0, 0], ["Te", "4b", 0.5, 0.5, 0.5]], "relaxed_in": "PBE", "starting_structure": "a measured one from the Crystallography Open Database", "before_relaxation": {"space_group": "Fm-3m", "cell": {"a": 6.58}, "sites": [["Sm", "4a", 0, 0, 0], ["Te", "4b", 0.5, 0.5, 0.5]]}}, "measured": ["Measured at an unlisted temperature: a = 6.580 Å (Miller et al., Proceedings of the Conference of Rare Earth Research, 2nd, Colorado, page 233, 1962; COD 1541234). The relaxed volume is 3.7% smaller."], "notes_on_the_results": {"notes": ["Relaxed SmTe: space group Fm-3m, 2 atoms in the primitive cell, 34.30 Å³ per atom, 6.73 g/cm³", "Neighbours: Sm has 6 Te at 3.25 Å [SmTe₆ octahedron]. Te has 6 Sm at 3.25 Å.", "DFT ends in this structure both from the starting structure and from a learned potential's guess.", "Formation energy: −1.665 eV per atom, from rhombohedral Sm (space group R-3m, ferromagnetic in PBE) and trigonal Te (space group P3_121).", "Magnetism: ferromagnetic, with a net moment of 5.96 μB per formula unit (μ₀M = 1.012 T). The pairs that Te bridges at over 140° are Sm–Te–Sm at 6.50 Å (180°). The moments within atomic spheres, whose radii are about 0.4 of each atom's shortest bond and so grow with it, are Sm 5.77, Te −0.06 μB.", "This is the lowest state found from 13 collinear starts. On the structure relaxed from parallel spins, rougher runs with fewer k-points give the states these energies in meV per Sm, by the share of Sm–Sm pairs that are opposed: parallel, 0; 1/4 at 4.59 Å and half at 6.50 Å, +12.6; 2/3 at 4.59 Å and none at 6.50 Å, +34; half at 4.59 Å and all at 6.50 Å, +36. With each relaxed and with the full k-points, the best other state of short period lies 34 meV per Sm higher. An order that turns over less often, as with two layers up and two down, or unevenly, as with one spin in four, lies closer to parallel spins, at +12.9 meV per Sm with the full k-points, but isn't counted as the best other state. The list leaves out further states, from +48 up.", "Band gap (PBE): none, so it is a metal. The density of states at the Fermi level, averaged over about 0.1 eV, is 4.29 per eV per atom. Its spin polarisation is 97%, in favour of the majority spin. It isn't a half-metal: the minority spin has a gap of 1.46 eV, but the Fermi level lies 0.26 eV above it."]}, "run_times": {"this_calculation": ["The learned potential PET-OMat, first guess at the structure, which DFT may not use (2 atoms): 9 s on 4 vCPUs (AMD EPYC).", "PBE single point, 17 runs (spin-polarised): from 1 s (2 atoms, 6×6×6 k-mesh) to 42 s (8 atoms, 256 k-points, light settings) on 4 vCPUs (AMD EPYC), summing to 1.8 min.", "PBE single point (8 atoms, 1,024 k-points, spin-polarised): 16 s on 16 vCPUs (AMD EPYC).", "PBE relaxation, 4 runs (2 atoms, spin-polarised): from 4 s (8×8×8 k-mesh, 3 steps) to 20 s (16×16×16 k-mesh, 3 steps) on 4 vCPUs (AMD EPYC), summing to 48 s.", "PBE relaxation (4 atoms, 1,536 k-points, spin-polarised, 4 steps): 45 s on 16 vCPUs (Intel Xeon).", "PBE single point with band energies, 2 runs (2 atoms, 16×16×16 k-mesh, spin-polarised): 9 s (bands at 5 k-points) and 11 s (bands at 108 k-points) on 4 vCPUs (AMD EPYC).", "Together these used 29 vCPU-minutes."]}}